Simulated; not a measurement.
{"formula": "NiO", "space_group": "Fm-3m", "property": "sound speeds, the Debye temperature, and rough estimates of the thermal conductivity", "method": {"name": "Christoffel's equation for sound, starting from the crystal as relaxed in revPBE", "program": "dft", "run_in": "revPBE", "by_quantity": ["Debye temperature, longitudinal speed of sound, transverse speed of sound: revPBE, from the elastic constants"], "in_general": "The elastic constants, from strained cells in the ground state's own method, give the speeds and the Debye temperature. Cahill's model gives the conductivity of a glass, and Slack's formula a rough one for the crystal, with no scattering calculated and the anharmonicity guessed from Poisson's ratio. In our test on 51 measured crystals, with r²SCAN's elastic constants, Slack's was typically off by a factor of 2.6, either way. The ground state's own program gives the stresses. Our own scripts fit the elastic constants to them, and apply the published formulas."}, "values": {"longitudinal_sound_speed_of_a_polycrystal_in_km/s": 6.47, "shear_sound_speed_of_a_polycrystal_in_km/s": 3.31, "Debye_mean_of_the_sound_speeds_in_km/s": 3.69, "highest_sound_speed_in_any_direction_in_km/s": 6.87, "lowest_sound_speed_in_any_direction_in_km/s": 2.98, "acoustic_impedance_of_a_polycrystal_in_MRayl": 42.5, "Debye_temperature_from_the_elastic_constants_in_K": 520, "least_lattice_thermal_conductivity_at_300_K_by_Cahill's_model_in_W/(m_K)": 1.32, "lattice_thermal_conductivity_at_300_K_by_Slack's_formula_in_W/(m_K)": 19.4}, "structure": {"cell": {"a": 4.227}, "sites": [["Ni", "4a", 0, 0, 0], ["O", "4b", 0.5, 0.5, 0.5]], "relaxed_in": "revPBE", "starting_structure": "a measured one from the Crystallography Open Database"}, "notes_on_the_results": {"notes": ["Sound, from the elastic constants by the DFT code's revPBE: in a polycrystal 6.47 km/s lengthwise and 3.31 in shear, from a bulk modulus of 179 GPa, a shear modulus of 72.2 GPa and a density of 6.57 g/cm³. Its acoustic impedance is 42.5 MRayl.", "The three waves' speeds in km/s are 6.87, 2.98 and 2.98 along a. Over all directions they range from 2.98 to 6.87.", "Debye temperature: 520 K, from a mean speed of 3.69 km/s, which is over the single crystal's directions and weights the slowest waves most.", "Cahill's model gives 1.32 W/(m K) at 300 K for the conductivity that its lattice would have as a glass, which is roughly the least that it could have.", "Slack's formula gives 19 W/(m K) at 300 K, for 2 atoms in the primitive cell and a Grüneisen parameter of 1.92, which is only guessed from Poisson's ratio, 0.32. No scattering of phonons was calculated."]}, "run_times": {"this_calculation": ["revPBE relaxation in a fixed cell for the elastic constants, 5 runs (4 atoms, 500 k-points, spin-polarised, 1 step): 2 to 14 s each on 4 vCPUs (Intel Xeon), summing to 41 s."]}}